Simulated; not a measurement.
{"formula": "AgAl2Te3I", "space_group": "Cm", "property": "electric field gradients and quadrupole couplings", "method": {"name": "r²SCAN+rVV10", "program": "dft", "known_error": "In our tests on 74 crystals, 83 quadrupole couplings of various elements lay typically 10% from the measured ones, and within 25% four times in five, though small ones can be far off."}, "notes": ["The gradients are for atoms at rest. Vzz is the tensor's principal value of largest size. A coupling is the size of eQVzz/h, for the isotope's tabulated quadrupole moment Q (Stone, IAEA, INDC(NDS)-0833, 2021). A site's number counts its element's sites in the structure's order.", "Spin–orbit coupling is left out, which can move the gradients at and beside Te and I. In our tests it moved some heavy elements' by next to nothing, and Bi's in Bi₂Se₃ by over half.", "The remaining notes are on the crystal's structure and ground state.", "r²SCAN+rVV10 puts Cu's and Ag's filled d levels too high, so such a compound's gap is typically 0.6 to 1.1 eV too narrow, and can close."], "caution": "Some of these results are doubtful; see the notes after them.", "structure": {"cell": {"a": 14.159, "b": 4.21, "c": 7.809, "beta": 99.29}, "sites": [["Ag", "2a", 0, 0, 0], ["Al", "2a", 0.2477, 0, 0.7197], ["Al", "2a", 0.495, 0, 0.4821], ["Te", "2a", 0.4338, 0, 0.7803], ["Te", "2a", 0.6857, 0, 0.5231], ["Te", "2a", 0.9289, 0, 0.3031], ["I", "2a", 0.2035, 0, 0.0241]], "relaxed_in": "r²SCAN+rVV10", "starting_structure": "a calculated one, made by putting other elements into a structure from the Materials Project or the Crystallography Open Database and relaxing it with the learned potential PET-OMat"}, "values": {"sites": {"Ag": {"Vzz_1e21_V_per_m2": -4.97, "asymmetry": 0.37}, "Al1": {"Vzz_1e21_V_per_m2": -0.54, "asymmetry": 0.54, "isotope": "27Al", "quadrupole_coupling_size_MHz": 1.9, "highest_NQR_line_MHz": 0.541}, "Al2": {"Vzz_1e21_V_per_m2": 0.84, "asymmetry": 0.87, "isotope": "27Al", "quadrupole_coupling_size_MHz": 2.98, "highest_NQR_line_MHz": 0.806}, "Te1": {"Vzz_1e21_V_per_m2": -27.7, "asymmetry": 0.52}, "Te2": {"Vzz_1e21_V_per_m2": -24.2, "asymmetry": 0.23}, "Te3": {"Vzz_1e21_V_per_m2": -25.4, "asymmetry": 0.67}, "I": {"Vzz_1e21_V_per_m2": 42.7, "asymmetry": 0.7, "Vzz_axis": "towards a neighbouring Al", "isotope": "127I", "quadrupole_coupling_size_MHz": 710, "highest_NQR_line_MHz": 197}}}, "ground_state": {"method": "r²SCAN+rVV10", "program": "dft", "energy_above_hull_meV_per_atom": 22, "magnetic_order": "none"}, "notes_on_the_results": {"notes": ["By Löwdin's projections, I's p orbital along the axis of Vzz holds 1.54 electrons, and the two across it 1.87 each on average. These counts move charge from anions to cations, so they compare only between sites with like neighbours, and to about 0.03 electron. In our tests such counts followed large changes of a gradient, but not always those of about 10%.", "Where the asymmetry is near 1, Vzz's sign and axis say little."]}, "run_times": {"this_property": ["r²SCAN+rVV10 single point with electric field gradients (7 atoms, 200 k-points): 34 s on 4 vCPUs (Intel Xeon).", "r²SCAN+rVV10 single point (7 atoms, 200 k-points): 38 s on 4 vCPUs (Intel Xeon).", "Together these used 4.8 vCPU-minutes."]}}